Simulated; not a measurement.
{"formula": "TiZn3", "space_group": "Pm-3m", "property": "surface energy and work function", "of": {"face": "(1 1 0)", "termination": "half a plane of Zn, with TiZn at 1.37 Å beneath it as cut"}, "method": {"name": "r²SCAN on a slab", "program": "dft", "known_error": "In our r²SCAN tests on four faces of Fe and Ni, work functions were 0.25 to 1.0 eV too low, and Fe's mean surface energy matched measurement; other magnets' are untested."}, "notes": ["The slab was started in the crystal's magnetic order, and no other was tried at the face.", "The surface stress is rough: in our test on one face of a metal, it went from 0.8 to 1.9 N/m with the mesh and the thickness.", "The moments are sizes, for each element's outermost atoms, however deep those lie. Each is within a sphere whose radius is about 0.4 of its atom's shortest bond, so a change in that bond at the face changes the value by that alone.", "The cut leaves half of one plane on each side, and a face that ends in a whole plane can have very different values.", "The cut breaks 28.2 Ti–Zn (2.74 Å) and 28.2 Zn–Zn (2.74 Å) bonds per nm², for the two new faces together.", "The slab is bare and stoichiometric. A learned potential (PET-OMat) chose its cut and starting positions, from which r²SCAN relaxed it. A reconstruction may have been missed, and no other thickness was tried."], "caution": "The crystal's structure or ground state is in some doubt; see the notes after the results.", "values": {"surface_energy_J_per_m2": 1.64, "work_function_eV": 4.1, "tensile_surface_stress_averaged_over_directions_N_per_m": 0.7, "outer_atoms_move_out_from_slab_middle_A": {"Zn": -0.11}, "moment_within_spheres_of_topmost_atoms_μB": {"Ti": 1.17}, "their_moment_within_spheres_in_the_crystal_μB": {"Ti": 0.7}}, "structure": {"cell": {"a": 3.878}, "sites": [["Ti", "1a", 0, 0, 0], ["Zn", "3c", 0, 0.5, 0.5]], "relaxed_in": "r²SCAN", "starting_structure": "a measured one from the Crystallography Open Database", "slab": {"atoms": 32, "thickness_A": 11.0, "surface_cell": {"a": 5.48, "b": 7.76, "gamma": 90.0}}}, "ground_state": {"method": "r²SCAN", "program": "dft", "energy_above_hull_meV_per_atom": 1, "magnetic_order": "antiferromagnetic"}, "notes_on_the_results": {"notes": ["Another cut of this face gives 1.78 J/m², as the mean of its two sides.", "The remaining notes are on the crystal's structure and ground state.", "Only some starts reach its moments, and DFT often gives such a metal moments that the real one lacks, so this one's may not be real."]}, "run_times": {"this_property": ["The learned potential PET-OMat, first guess at the structure, which DFT may not use (8 atoms): 7 s on 4 vCPUs (Intel Xeon).", "The learned potential PET-OMat, screening and relaxations of candidate slabs, 3 runs (at most 96 atoms): from 21 s (1 face) to 97 s (8 faces) on 16 vCPUs, summing to 2.5 min.", "r²SCAN relaxation in a fixed cell, 4 runs (spin-polarised, cell with vacuum): from 33 s (24 atoms, 49 k-points, 4 steps) to 89 s (32 atoms, 35 k-points, 4 steps) on 16 vCPUs (AMD EPYC), summing to 3.7 min.", "r²SCAN single point, 4 runs (spin-polarised, cell with vacuum): from 42 s (24 atoms, 100 k-points) to 2.6 min (32 atoms, 70 k-points) on 16 vCPUs (AMD EPYC), summing to 5.0 min.", "r²SCAN single point, 3 runs (8 atoms, spin-polarised): from 66 s (1,500 k-points) to 2.2 min (1,680 k-points) on 4 vCPUs (AMD EPYC), summing to 4.6 min.", "Together these used 3.3 vCPU-hours.", "These runs were for 4 cuts of its faces together."]}}